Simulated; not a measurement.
{"formula": "KLi2AcCl6", "space_group": "R3", "property": "Bader charges", "method": {"name": "r²SCAN+rVV10, with Bader's analysis of the density", "program": "our DFT code", "known_error": "In our tests on over 100 crystals, our DFT code's and VASP's mean charges of an element differed by 0.01 e in the median, and by about 0.3 e at most, in perchlorates, where our DFT code's match a calculation with all the electrons."}, "notes": ["A Bader charge is not an oxidation state: in a salt it's usually smaller, and in an alloy it also counts how the atoms share the space.", "Our own script averages the atoms' charges, and gives any maximum of the density on a bond between two like atoms of a non-metal or metalloid to those atoms.", "The values leave out spin–orbit coupling.", "The remaining notes are on the crystal's structure and ground state.", "The gap of a halide in r²SCAN+rVV10 is typically 25 to 35% too narrow, by our tests."], "values": {"mean_charges_e": {"K": 0.87, "Li": 0.91, "Ac": 2.29, "Cl": -0.83}, "mean_basin_volumes_Å3": {"K": 20.6, "Li": 3.5, "Ac": 25.6, "Cl": 30.3}}, "structure": {"cell": {"a": 6.959, "c": 16.819}, "sites": [["K", "3a", 0, 0, 0], ["Li", "3a", 0, 0, 0.2399], ["Li", "3a", 0, 0, 0.7428], ["Ac", "3a", 0, 0, 0.5215], ["Cl", "9b", -0.0002, 0.5914, 0.4867], ["Cl", "9b", 0.1018, 0.341, 0.3177]], "relaxed_in": "r²SCAN+rVV10", "starting_structure": "a calculated one from the Alexandria database"}, "ground_state": {"method": "r²SCAN+rVV10", "program": "our DFT code", "energy_above_hull_meV_per_atom": 80, "magnetic_order": "none"}, "run_times": {"this_property": ["Our DFT code, r²SCAN+rVV10 single point with Bader charges (10 atoms, 162 k-points): 26 s on 4 vCPUs (AMD EPYC)."]}}